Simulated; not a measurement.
{"formula": "Y4NSeS2", "space_group": "P2/m", "property": "Bader charges", "method": {"name": "r²SCAN, with Bader's analysis of the density", "program": "our DFT code", "known_error": "In our tests on over 100 crystals, our DFT code's and VASP's mean charges of an element differed by 0.01 e in the median, and by about 0.3 e at most, in perchlorates, where our DFT code's match a calculation with all the electrons."}, "notes": ["Sites are numbered by element in the order of the structure's list, and are given only where an element's atoms differ by 0.05 e or more.", "A Bader charge is not an oxidation state: in a salt it's usually smaller, and in an alloy it also counts how the atoms share the space.", "Our own script averages the atoms' charges, and gives any maximum of the density on a bond between two like atoms of a non-metal or metalloid to those atoms.", "Electrons between the atoms, as in an electride, count as an atom's unless the density has a maximum there."], "values": {"mean_charges_e": {"Y": 1.74, "N": -2.1, "Se": -1.55, "S": -1.65}, "charges_of_unlike_sites_e": {"Y1": 1.71, "Y2": 1.77, "S1": -1.78, "S2": -1.52}, "mean_basin_volumes_Å3": {"Y": 15.1, "N": 18.5, "Se": 28.7, "S": 27.4}}, "structure": {"cell": {"a": 6.632, "b": 3.8, "c": 6.81, "beta": 108.86}, "sites": [["Y", "2m", 0.2378, 0, 0.786], ["Y", "2n", 0.2203, 0.5, 0.2106], ["N", "1a", 0, 0, 0], ["Se", "1f", 0, 0.5, 0.5], ["S", "1e", 0.5, 0.5, 0], ["S", "1g", 0.5, 0, 0.5]], "relaxed_in": "r²SCAN", "starting_structure": "a calculated one from the Alexandria database"}, "ground_state": {"method": "r²SCAN", "program": "our DFT code", "energy_above_hull_meV_per_atom": 82, "magnetic_order": "none"}, "run_times": {"this_property": ["Our DFT code, r²SCAN single point with Bader charges (8 atoms, 560 k-points): 11 s on 16 vCPUs (AMD EPYC)."]}}